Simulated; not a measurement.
{"formula": "Ag3Ga2Al4", "space_group": "P-1", "property": "optical response and colour of a metal", "method": {"name": "r²SCAN", "program": "dft", "known_error": "In our tests on 21 metals, its reflectance near 633 nm missed the measured one by 4 percentage points in the median, but by 19 to 28 in copper, TiN and AuAl₂, and in an earlier test by 38 in VN."}, "notes": ["The spectrum is that of independent particles, without local fields or spin–orbit coupling. The free electrons' damping isn't calculated, but taken as 0.1 eV. The transitions between bands are smeared by 0.1 eV, and their lifetimes, which would smooth peaks and dips, are left out.", "A reflectance is a flat surface's at normal incidence, and the colour is that of its mirror reflection in daylight. They and ε are means over polarisations. The film is free-standing and has that mean ε, and the sunlight is AM1.5G. The sphere is far smaller than the wavelength, and a value for a range is a mean over photon energy.", "r²SCAN puts the filled d bands of Ag too high, so any transitions from them begin too low, in a true metal by some tenths of an eV.", "The lowest plasmon is taken as the first energy at which ε₁ rises through zero with an ε₂ under 2, or under 5 if that zero is sharp. The strongest peak of energy loss can lie far higher. Over 8 eV ε₁ often grazes zero, so the plasmon can be many eV wide, and another zero could have counted. Its energy hasn't been tested against measurement."], "values": {"unscreened_plasma_energy_of_free_electrons_eV": 7.82, "least_unscreened_plasma_energy_over_polarisations_eV": 7.19, "polarisation_of_plasmon_and_onset": "in the direction in which the crystal conducts best", "lowest_plasmon_eV": 14.16, "interband_onset_eV": null, "reflectance_percent": {"450 nm": 76, "550 nm": 78, "633 nm": 80, "650 nm": 80}, "permittivity_at_633_nm": {"ε1": -26, "ε2": 21}, "interband_ε2": {"0.5 eV": 195, "0.75 eV": 96, "1 eV": 54, "1.25 eV": 35, "1.5 eV": 26, "2 eV": 20, "3 eV": 12, "5 eV": 2.6}, "plasmonic_quality_−ε1/ε2_at_633_nm": 1.2, "colour_CIELAB": {"L*": 91, "a*": 1, "b*": 1, "C*": 1}, "sunlight_absorbed_by_an_opaque_piece_percent": 17, "daylight_through_a_10_nm_film_percent": 15, "width_of_hyperbolic_range_eV": 0.0, "absorption_of_a_small_sphere_in_water_um2_per_um3": {"400 to 700 nm": 7.8, "700 to 1350 nm": 1.6}, "mean_interband_ε2_from_800_to_2500_nm": 70}, "structure": {"cell": {"a": 4.951, "b": 5.006, "c": 6.358, "alpha": 74.04, "beta": 84.82, "gamma": 81.24}, "sites": [["Ag", "1a", 0, 0, 0], ["Ag", "2i", 0.23, 0.1217, 0.5429], ["Ga", "2i", 0.1154, 0.5485, 0.779], ["Al", "2i", 0.3302, 0.669, 0.3328], ["Al", "2i", 0.4556, 0.2228, 0.1087]], "relaxed_in": "r²SCAN", "starting_structure": "a calculated one from the Alexandria database"}, "ground_state": {"method": "r²SCAN", "program": "dft", "energy_above_hull_meV_per_atom": 82, "magnetic_order": "none"}, "notes_on_the_results": {"notes": ["The free electrons' plasma energy is 7.82 eV (8.3 at 25° from c, 7.9 at 19° from a and 7.2 at 30° from b). The plasmon is given for light polarised in the direction in which the crystal conducts best. With the transitions between bands, the lowest plasmon lies at 14.16 eV, where that polarisation's ε₁ rises through zero and ε₂, with the free electrons' part, is 0.66.", "For light polarised in the direction in which the crystal conducts best, the ε₂ of the transitions between bands is already over 1 at 0.3 eV, the lowest energy that is looked at, so no onset is given. A clear window, in which it stays under 1 just above the plasmon, is looked for only where the plasmon lies under 5 eV.", "At 633 nm, by axis, ε is −30 + 18i at 15° from c, −29 + 20i at 18° from a and −19 + 27i nearly perpendicular to the ac plane. Depending on the polarisation, the reflectance runs from 73 to 84%, a contrast of 11 points.", "The absorption of a small sphere of it in water has no strong, clear peak between 0.5 and 5 eV, but rises to 125 μm² per μm³ by 5 eV. The sphere's plasmon needs ε₁ near −3.5 and a small ε₂."]}, "run_times": {"this_property": ["r²SCAN single point with independent-particle optics (9 atoms, 432 k-points, 216-point k-mesh for the optics, 94 bands, k·p interpolation between the k-points): 55 s on 16 vCPUs (AMD EPYC)."]}}